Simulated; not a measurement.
{"formula": "ScZr2Pt", "space_group": "Immm", "property": "plasma frequency and Fermi velocity", "method": {"name": "r²SCAN", "program": "The DFT code and BoltzTraP2 26.3.1", "known_error": "In our tests on 28 metals, its plasma frequencies missed the measured ones by 13% in the median and were mostly too high, most of all in the magnets Fe and FeSn, at 1.7 and 2.6 times the measured."}, "notes": ["BoltzTraP2 interpolated the bands from 1470 irreducible k-points. The sums over the Fermi surface are at 300 K, without spin–orbit coupling. The plasma frequency is Drude's, unscreened. All electrons are taken to have one mean free path λ, which isn't calculated. Correlations that make electrons heavier are left out.", "These are the figures of the magnetic order that is given, and can change much with that order."], "caution": "The crystal's structure or ground state is in some doubt; see the notes after the results.", "structure": {"cell": {"a": 3.508, "b": 4.69, "c": 9.873}, "sites": [["Sc", "2a", 0, 0, 0], ["Zr", "4j", 0.5, 0, 0.2713], ["Pt", "2c", 0.5, 0.5, 0]], "relaxed_in": "r²SCAN", "starting_structure": "a calculated one from the Alexandria database"}, "values": {"plasma_frequency_eV": 3.41, "rms_fermi_velocity_1e5_m_per_s": 3.87, "resistivity_times_mean_free_path_1e-16_ohm_m2": 17.7, "lowest_plasma_frequency_eV": 2.32, "highest_plasma_frequency_eV": 4.45, "resistivity_times_mean_free_path_along_best_axis_1e-16_ohm_m2": 10.2, "resistivity_times_mean_free_path_along_worst_axis_1e-16_ohm_m2": 39.0}, "ground_state": {"method": "r²SCAN", "program": "dft", "energy_above_hull_meV_per_atom": 127, "magnetic_order": "antiferromagnetic", "kind_of_order_is_decided_in_this_method": false}, "notes_on_the_results": {"notes": ["The plasma frequency is 4.45 eV along a, 3.11 along b and 2.32 along c, with a root mean square of 3.41. On their own k-mesh, these sums have 0.60 states per eV and atom at the Fermi level.", "The resistivity times λ is 10.2 × 10⁻¹⁶ Ω m² along a, 21.7 along b and 39.0 along c, with a harmonic mean of 17.7.", "The remaining notes are on the crystal's structure and ground state.", "The magnetic order is undecided, since the lowest states are too close to rank with confidence. DFT often gives a metal weak moments that the real one lacks, so this one's may not be real."]}, "run_times": {"this_property": ["r²SCAN single point with band energies, 8 runs (8 atoms, 1,440 k-points, spin-polarised): from 21 s (bands at 90 k-points) to 53 s (bands at 735 k-points) on 16 vCPUs (AMD EPYC), summing to 5.4 min.", "BoltzTraP2, band interpolation and Boltzmann transport, 4 runs (8 atoms): from 5 s (18 bands, 90 irreducible k-points) to 21 s (20 bands, 1,470 irreducible k-points) on 4 vCPUs (AMD EPYC), summing to 42 s.", "Together these used 89 vCPU-minutes."]}}